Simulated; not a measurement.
{"formula": "LuRh2", "space_group": "Fd-3m", "property": "surface energy and work function", "of": {"face": "(1 0 0)", "terminations": ["Lu, with 2 Rh at 0.93 Å beneath it as cut", "2 Rh, with Lu at 0.93 Å beneath it as cut"]}, "method": {"name": "r²SCAN on a slab", "program": "dft", "known_error": "In our r²SCAN tests, work functions were 0.2 eV too low on average and up to 0.7 (37 faces of 16 crystals), and five elements' mean surface energies within 21% of measurement; compounds' are untested."}, "notes": ["The surface stress is rough: in our test on one face of a metal, it went from 0.8 to 1.9 N/m with the mesh and the thickness.", "The cut breaks 36.4 Lu–Rh (3.07 Å), 14.5 Rh–Rh (2.62 Å) and 7.3 Lu–Lu (3.21 Å) bonds per nm², for the two new faces together.", "The slab's two sides differ, so its energy and stress are their means, and any pair of numbers is in the order of the terminations.", "The slab is bare and stoichiometric. A learned potential (PET-OMat) chose its cut and starting positions, from which r²SCAN relaxed it, with its middle held. A reconstruction may have been missed, and no other thickness was tried."], "structure": {"origin_choice": 2, "cell": {"a": 7.415}, "sites": [["Lu", "8a", 0.125, 0.125, 0.125], ["Rh", "16d", 0.5, 0.5, 0.5]], "relaxed_in": "r²SCAN", "starting_structure": "a measured one from the Crystallography Open Database", "slab": {"atoms": 24, "thickness_A": 14.8, "surface_cell": {"a": 5.24, "b": 5.24, "gamma": 90.0}}}, "values": {"mean_surface_energy_J_per_m2": 2.12, "work_function_eV": [3.33, 4.39], "mean_tensile_surface_stress_averaged_over_directions_N_per_m": 2.1, "outer_atoms_move_out_from_slab_middle_A": [{"Lu": -0.2}, {"Rh": -0.16}]}, "ground_state": {"method": "r²SCAN", "program": "dft", "energy_above_hull_meV_per_atom": 0, "magnetic_order": "none"}, "notes_on_the_results": {"notes": ["Another cut of this face gives 1.97 J/m².", "Another cut of this face gives 2.09 J/m²."]}, "run_times": {"this_property": ["The learned potential PET-OMat, first guess at the structure, which DFT may not use (6 atoms): 8 s on 4 vCPUs (AMD EPYC).", "The learned potential PET-OMat, screening and relaxations of candidate slabs, 3 runs (at most 112 atoms): from 37 s (1 face) to 2.6 min (7 faces) on 16 vCPUs, summing to 4.2 min.", "r²SCAN relaxation in a fixed cell, 8 runs (cell with vacuum): from 21 s (24 atoms, 49 k-points, 4 steps) to 3.0 min (60 atoms, 21 k-points, 6 steps) on 16 vCPUs, summing to 11 min.", "r²SCAN single point, 12 runs: from 27 s (12 atoms, 1,152 k-points) to 2.6 min (48 atoms, 66 k-points, cell with vacuum) on 16 vCPUs, summing to 17 min.", "r²SCAN single point, 3 runs (6 atoms): from 64 s (1,936 k-points) to 1.8 min (1,914 k-points) on 4 vCPUs (Intel Xeon), summing to 4.1 min.", "Together these used 8.8 vCPU-hours.", "These runs were for 8 cuts of its faces together."]}}